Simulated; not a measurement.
{"formula": "SrCu3P2", "space_group": "C2/m", "property": "Bader charges", "method": {"name": "r²SCAN, with Bader's analysis of the density", "program": "our DFT code", "known_error": "In our tests on over 100 crystals, our DFT code's and VASP's mean charges of an element differed by 0.01 e in the median, and by about 0.3 e at most, in perchlorates, where our DFT code's match a calculation with all the electrons."}, "notes": ["Sites are numbered by element in the order of the structure's list, and are given only where an element's atoms differ by 0.05 e or more.", "A Bader charge is not an oxidation state: in a salt it's usually smaller, and in an alloy it also counts how the atoms share the space.", "Our own script averages the atoms' charges, and gives any maximum of the density on a bond between two like atoms of a non-metal or metalloid to those atoms.", "Electrons between the atoms, as in an electride, count as an atom's unless the density has a maximum there."], "values": {"mean_charges_e": {"Sr": 1.39, "Cu": 0.17, "P": -0.95}, "charges_of_unlike_sites_e": {"Cu1": 0.19, "Cu2": 0.19, "Cu3": 0.14, "P1": -1.03, "P2": -0.88}, "mean_basin_volumes_Å3": {"Sr": 17.6, "Cu": 12.5, "P": 20.6}}, "structure": {"cell": {"a": 14.86, "b": 3.945, "c": 7.193, "beta": 113.83}, "sites": [["Sr", "4i", 0.1497, 0, 0.0665], ["Cu", "4i", 0.044, 0, 0.3778], ["Cu", "4i", 0.3127, 0, 0.5569], ["Cu", "4i", 0.4085, 0, 0.3413], ["P", "4i", 0.1879, 0, 0.6744], ["P", "4i", 0.4791, 0, 0.8102]], "relaxed_in": "r²SCAN", "starting_structure": "a calculated one from the Alexandria database"}, "ground_state": {"method": "r²SCAN", "program": "our DFT code", "energy_above_hull_meV_per_atom": 0, "magnetic_order": "none"}, "run_times": {"this_property": ["Our DFT code, r²SCAN single point with Bader charges (12 atoms, 525 k-points): 21 s on 16 vCPUs (AMD EPYC)."]}}